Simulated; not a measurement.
{"formula": "Rb4Np3PuSe8", "space_group": "R-3m", "property": "Bader charges", "method": {"name": "r²SCAN+rVV10, with Bader's analysis of the density", "program": "our DFT code", "known_error": "In our tests on over 100 crystals, our DFT code's and VASP's mean charges of an element differed by 0.01 e in the median, and by about 0.3 e at most, in perchlorates, where our DFT code's match a calculation with all the electrons."}, "notes": ["A Bader charge is not an oxidation state: in a salt it's usually smaller, and in an alloy it also counts how the atoms share the space.", "Our own script averages the atoms' charges, and gives any maximum of the density on a bond between two like atoms of a non-metal or metalloid to those atoms.", "The values leave out spin–orbit coupling.", "The remaining notes are on the crystal's structure and ground state.", "A partly filled 5f shell has several states in r²SCAN, and a calculation can end in one that is up to 0.1 eV per atom above the lowest, with another gap and another ranking of the magnetic orders.", "The ground state's moments on neptunium and plutonium are the spins alone, without the orbital moments that spin–orbit coupling brings. The real moments on neptunium and plutonium, and their order, may be quite different, or they may vanish.", "r²SCAN puts the filled 5f levels of neptunium and plutonium too high and the empty ones too low, so the real gap may be much wider than r²SCAN's.", "r²SCAN+rVV10 can choose the wrong magnetic order, or give one to a crystal that really has none."], "caution": "The crystal's structure or ground state is in some doubt; see the notes after the results.", "structure": {"cell": {"a": 8.653, "c": 23.642}, "sites": [["Rb", "3a", 0, 0, 0], ["Rb", "9e", 0.5, 0, 0], ["Np", "9d", 0.5, 0, 0.5], ["Pu", "3b", 0, 0, 0.5], ["Se", "6c", 0, 0, 0.234], ["Se", "18h", 0.1668, 0.8332, 0.0998]], "relaxed_in": "r²SCAN+rVV10", "starting_structure": "a calculated one from the Alexandria database"}, "values": {"mean_charges_e": {"Rb": 0.79, "Np": 1.8, "Pu": 1.73, "Se": -1.29}, "mean_basin_volumes_Å3": {"Rb": 28.6, "Np": 22.5, "Pu": 22.2, "Se": 38.4}}, "ground_state": {"method": "r²SCAN+rVV10", "program": "our DFT code", "energy_above_hull_meV_per_atom": 0, "magnetic_order": "ferromagnetic", "kind_of_order_is_decided_in_this_method": false}, "notes_on_the_results": {"notes": ["The remaining notes are on the crystal's structure and ground state.", "A distortion to a lower symmetry strains the crystal by up to 0.2%, which is averaged out in the structure that is given."]}, "run_times": {"this_property": ["Our DFT code, r²SCAN+rVV10 single point with Bader charges (16 atoms, 108 k-points, spin-polarised): 8.2 min on 16 vCPUs (Intel Xeon)."]}}